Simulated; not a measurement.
{"formula": "NbRu2Zn", "space_group": "Fm-3m", "property": "Bader charges", "method": {"name": "r²SCAN, with Bader's analysis of the density", "program": "our DFT code", "known_error": "In our tests on over 100 crystals, our DFT code's and VASP's mean charges of an element differed by 0.01 e in the median, and by about 0.3 e at most, in perchlorates, where our DFT code's match a calculation with all the electrons."}, "notes": ["A Bader charge is not an oxidation state: in a salt it's usually smaller, and in an alloy it also counts how the atoms share the space.", "Our own script averages the atoms' charges, and gives any maximum of the density on a bond between two like atoms of a non-metal or metalloid to those atoms.", "Electrons between the atoms, as in an electride, count as an atom's unless the density has a maximum there."], "caution": "The crystal's structure or ground state is in some doubt; see the notes after the results.", "values": {"mean_charges_e": {"Nb": 1.3, "Ru": -0.77, "Zn": 0.24}, "mean_basin_volumes_Å3": {"Nb": 12.5, "Ru": 17.2, "Zn": 11.2}}, "structure": {"cell": {"a": 6.145}, "sites": [["Nb", "4a", 0, 0, 0], ["Ru", "8c", 0.25, 0.25, 0.25], ["Zn", "4b", 0.5, 0.5, 0.5]], "relaxed_in": "r²SCAN", "starting_structure": "a calculated one from the Open Quantum Materials Database"}, "ground_state": {"method": "r²SCAN", "program": "our DFT code", "energy_above_hull_meV_per_atom": 0, "magnetic_order": "none"}, "notes_on_the_results": {"notes": ["The remaining notes are on the crystal's structure and ground state.", "Learned potentials relaxed some other structures of this formula and put them higher, and DFT didn't calculate them, so one may still be lower."]}, "run_times": {"this_property": ["Our DFT code, r²SCAN single point with Bader charges (4 atoms, 15×15×15 k-mesh): 11 s on 4 vCPUs (AMD EPYC)."]}}